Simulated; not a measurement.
{"formula": "CdAs2O6", "space_group": "P-31m", "property": "relaxed structure and formation energy", "method": {"name": "r²SCAN", "program": "dft", "known_error": "On oxides and halides in our tests, it missed measured formation enthalpies by 0.07 eV per atom and volumes by 1% on average. Its competing phases and elements may have used one too. Put on one zero, their energies agreed within 0.13 meV per atom in nine of ten, but about one magnetic run in fifty ended in another state."}, "notes": ["A learned potential took the relaxation's first steps, and DFT finished it. No distortion of lower symmetry was looked for, except any that an order of spins or orbitals brings, so the crystal may be unstable against one.", "The hull is built from a list of measured and predicted phases of these elements, in the same method. Most of those were relaxed by a learned potential and then loosely by DFT, which in a few left the potential's cell as it was.", "The formation energy is relative to hcp Cd, black As (not its usual form) and O₂ molecules.", "Our list of phases has no other structure of this formula, so none was compared.", "The gap in r²SCAN is typically 20 to 30% too narrow, by our tests."], "structure": {"cell": {"a": 4.845, "c": 4.903}, "sites": [["Cd", "1a", 0, 0, 0], ["As", "2d", "1/3", "2/3", 0.5], ["O", "6k", 0.3757, 0, 0.2915]], "relaxed_in": "r²SCAN", "before_relaxation": {"source": "a measured one from the Crystallography Open Database", "space_group": "P-31m", "cell": {"a": 4.827, "c": 4.866}, "sites": [["Cd", "1a", 0, 0, 0], ["As", "2d", "1/3", "2/3", 0.5], ["O", "6k", 0.3757, 0, 0.2913]]}}, "values": {"formation_energy_eV_per_atom": -1.408, "energy_above_hull_meV_per_atom": 0, "cohesive_energy_eV_per_atom": 4.06, "band_gap_eV": 3.07, "gap_is_direct": false, "least_direct_gap_eV": 3.43, "density_g_per_cm3": 5.97, "volume_Å3_per_atom": 11.08, "magnetic_order": "none", "dimensions_of_bonding": 3, "is_polar": false, "nearest_neighbours_Å": {"As–O": 1.83, "Cd–O": 2.31}, "neighbours": {"Cd": "6 O at 2.31 Å [CdO₆ octahedron, angles 86 to 94°]", "As": "6 O at 1.83 Å [AsO₆ octahedron, angles 81 to 97°]", "O": "2 As at 1.83 Å (99° apart) and 1 Cd at 2.31 Å"}, "lowest_mixture_of_other_formulas": [{"formula": "Cd2As2O7", "space_group": "P-1", "share_of_atoms": 0.611, "formation_energy_eV_per_atom": -1.427, "structure_is_by_analogy": true}, {"formula": "As2O5", "space_group": "P2_12_12_1", "share_of_atoms": 0.389, "formation_energy_eV_per_atom": -1.209, "structure_is_from": "the Materials Project"}], "energy_above_that_mixture_meV_per_atom": -65}, "measured": ["Measured at an unlisted temperature: a = 4.827 Å and c = 4.866 Å (Weil, Acta Crystallographica E, 2001; COD 2200091). The relaxed volume is 1.5% larger. In the measured cell, the relaxed fractional coordinates put every atom within 0.01 Å of its measured place.", "Measured: volume 10.91 Å³/atom (293 K, diffraction)."], "notes_on_the_results": {"notes": ["Through its 6 O, Cd shares corners with 12 As. Through its 6 O, As shares edges with 3 As, and corners with 6 Cd.", "The Cd₂As₂O₇ in the mixture lies 7 meV per atom below a measured form, which is in space group C2/m (COD 2200093).", "The relaxed crystal is itself among the listed phases, one from the Materials Project, and the Materials Project or the COD lists a sample in its space group.", "No moments survive from a start with parallel spins.", "The band gap is indirect, from a point near k = (0.44, 0.11, 0.02) to Γ. The least direct gap lies at a point near k = (0.02, 0.02, 0). Here k is in the reciprocal axes of the conventional cell."]}, "run_times": {"relaxation_and_ground_state": ["r²SCAN single point, 2 runs (9 atoms): 6 s (8×8×8 k-mesh) and 9 s (5×5×5 k-mesh, spin-polarised) on 4 vCPUs.", "r²SCAN relaxation (9 atoms, 5×5×5 k-mesh, 5 steps): 7 s on 4 vCPUs (Intel Xeon).", "r²SCAN single point with band energies, 4 runs (9 atoms, 5×5×5 k-mesh): from 4 s (bands at 106 k-points) to 6 s (bands at 42 k-points) on 4 vCPUs, summing to 19 s.", "Together these used 2.7 vCPU-minutes."]}}